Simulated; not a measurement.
{"formula": "Rb3H2I3", "space_group": "P-1", "property": "refractive index and optical absorption", "method": {"name": "r²SCAN+rVV10 by independent particles, moved to HSE06's gap, without excitons, local fields, phonons or spin–orbit coupling", "program": "dft", "known_error": "In our tests on 54 crystals with direct gaps over 1.2 eV, it missed the refractive index measured below the gap by 3% on average, while Abbe numbers were about a quarter too high, and absorption near the edge was often only half the measured."}, "notes": ["If p, d or f levels of I form a band edge, spin–orbit coupling mixes them, which can brighten a weak or forbidden transition, though not one that parity forbids, and can shrink the spread between polarisations.", "The onsets rest on HSE06's gap, which is too narrow in such halides, and leave out excitons, which lower a real edge and so take back part of that error. In our tests on five, that gap lay from 1.5 eV under the measured edge of absorption to 0.3 above it.", "The remaining notes are on the crystal's structure and ground state.", "The gap in r²SCAN+rVV10 is typically 20 to 30% too narrow, by our tests.", "With spin–orbit coupling a gap in r²SCAN+rVV10 is usually too narrow, so it needn't be nearer the real one than the gap without."], "caution": "Some of these results are doubtful; see the notes after them.", "values": {"refractive_index_at_long_wavelengths": 1.74, "electronic_permittivity": 3.04, "refractive_index_at_589_nm": 1.78, "refractive_index_at_589_nm_by_polarisation": {"at 29° from a": 1.77, "at 36° from c": 1.78, "at 44° from b": 1.8}, "birefringence_at_long_wavelengths": 0.032, "birefringence_at_589_nm": 0.035, "abbe_number": 26, "onset_of_direct_absorption_at_1_per_μm_eV": 5.0, "onset_above_band_gap_eV": 0.17, "onset_of_direct_absorption_at_10_per_μm_eV": 5.46, "direct_absorption_at_589_nm_per_μm": 0, "efficiency_of_an_ideal_solar_cell_0.5_μm_thick_by_direct_absorption_percent": 0.0}, "structure": {"cell": {"a": 4.608, "b": 6.563, "c": 10.254, "alpha": 103.07, "beta": 101.54, "gamma": 101.2}, "sites": [["Rb", "1a", 0, 0, 0], ["Rb", "2i", 0.1254, 0.6723, 0.3106], ["H", "2i", 0.5, 0.4507, 0.4728], ["I", "1e", 0.5, 0.5, 0], ["I", "2i", 0.2639, 0.8804, 0.6885]], "relaxed_in": "r²SCAN+rVV10", "starting_structure": "a calculated one from the Alexandria database"}, "ground_state": {"method": "r²SCAN+rVV10", "program": "dft", "energy_above_hull_meV_per_atom": 42, "magnetic_order": "none"}, "notes_on_the_results": {"notes": ["Every transition is moved up by 0.46 eV, which makes the least direct gap 4.89 eV, as in HSE06. The band gap in HSE06 is 4.83 eV, and without phonons nothing is absorbed between the two.", "The transition across r²SCAN+rVV10's least direct gap, at Γ, is weak: its Kane energy 2|p|²/m is 0.43 eV, as a mean over polarisations. The first transition at that point whose mean Kane energy is 1 eV or more lies 0.11 eV higher.", "Some polarisation reaches 1 per μm at 4.97 eV, and at 5.16 eV all of them do, a spread of 0.19 eV. The first polarisation lies at 41° from a and the last at 46° from a, 84° apart.", "Up to 12 eV, the mean ε₂, smoothed by 0.1 eV, has a peak of 5.8 at 6.6 eV.", "Spin–orbit coupling, which is left out, narrows the least direct gap by 0.22 eV, and may move the onsets by as much."]}, "run_times": {"this_property": ["HSE06 single point with band energies (8 atoms, 24 k-points, bands at 5 k-points): 15 s on 16 vCPUs (Intel Xeon).", "r²SCAN+rVV10 single point with independent-particle optics (8 atoms, 72 k-points, 36-point k-mesh for the optics, 90 bands, k·p interpolation between the k-points): 1.7 min on 4 vCPUs (Intel Xeon).", "r²SCAN+rVV10 single point with independent-particle optics (8 atoms, 72 k-points, 1 k-point for the optics, 24 empty bands): 53 s on 4 vCPUs (Intel Xeon).", "Together these used 14 vCPU-minutes."]}}